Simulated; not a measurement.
{"formula": "KMg2FeAlSi3O12", "space_group": "P1", "property": "electric field gradients and quadrupole couplings", "method": {"name": "r²SCAN+U (U = 2.5 eV on Fe)", "program": "dft", "known_error": "In our tests on 74 crystals, none a known magnet or with a U, 83 quadrupole couplings lay typically 10% from the measured ones, but small ones can be far off, and in four salts with nearly degenerate d orbitals Fe's Mössbauer splittings were mostly 1.6 to 3 times too large."}, "notes": ["The gradients are for atoms at rest. Vzz is the tensor's principal value of largest size. A coupling is the size of eQVzz/h, for the isotope's tabulated quadrupole moment Q (Stone, IAEA, INDC(NDS)-0833, 2021). A site's number counts its element's sites in the structure's order.", "The gradients are those of the magnetic state, whose order, uneven filling of the orbitals or slight distortion can give a site a gradient or an asymmetry that the structure's symmetry forbids. Where it makes a site's atoms differ, the largest is given. An NQR line leaves out the hyperfine field of that order, which would split it.", "The remaining notes are on the crystal's structure and ground state.", "In our tests on oxides, the gap in r²SCAN with a U missed measured ones by 0.5 eV on average, and was about as often too wide as too narrow.", "r²SCAN+U can choose the wrong magnetic order, or give one to a crystal that really has none."], "caution": "The crystal's structure or ground state is in some doubt; see the notes after the results.", "values": {"sites": {"K": {"Vzz_1e21_V_per_m2": 0.62, "asymmetry": 0.11, "isotope": "39K", "quadrupole_coupling_size_MHz": 0.9, "highest_NQR_line_MHz": 0.451}, "Mg1": {"Vzz_1e21_V_per_m2": 1.04, "asymmetry": 0.36, "isotope": "25Mg", "quadrupole_coupling_size_MHz": 5.02, "highest_NQR_line_MHz": 1.47}, "Mg2": {"Vzz_1e21_V_per_m2": 1.36, "asymmetry": 0.46, "isotope": "25Mg", "quadrupole_coupling_size_MHz": 6.54, "highest_NQR_line_MHz": 1.89}, "Fe": {"Vzz_1e21_V_per_m2": -11.5, "asymmetry": 0.13}, "Al": {"Vzz_1e21_V_per_m2": 0.99, "asymmetry": 0.43, "Vzz_axis": "towards a neighbouring O", "isotope": "27Al", "quadrupole_coupling_size_MHz": 3.5, "highest_NQR_line_MHz": 1.02}, "Si1": {"Vzz_1e21_V_per_m2": 1.87, "asymmetry": 0.16}, "Si2": {"Vzz_1e21_V_per_m2": -0.95, "asymmetry": 0.47}, "Si3": {"Vzz_1e21_V_per_m2": -1.25, "asymmetry": 0.14}, "O1": {"Vzz_1e21_V_per_m2": 8.79, "asymmetry": 0.2, "isotope": "17O", "quadrupole_coupling_size_MHz": 5.44, "highest_NQR_line_MHz": 1.62}, "O2": {"Vzz_1e21_V_per_m2": 8.73, "asymmetry": 0.16, "isotope": "17O", "quadrupole_coupling_size_MHz": 5.4, "highest_NQR_line_MHz": 1.61}, "O3": {"Vzz_1e21_V_per_m2": 5.28, "asymmetry": 0.68, "isotope": "17O", "quadrupole_coupling_size_MHz": 3.27, "highest_NQR_line_MHz": 0.912}, "O4": {"Vzz_1e21_V_per_m2": 5.27, "asymmetry": 0.39, "isotope": "17O", "quadrupole_coupling_size_MHz": 3.26, "highest_NQR_line_MHz": 0.951}, "O5": {"Vzz_1e21_V_per_m2": 5.23, "asymmetry": 0.63, "isotope": "17O", "quadrupole_coupling_size_MHz": 3.24, "highest_NQR_line_MHz": 0.91}, "O6": {"Vzz_1e21_V_per_m2": 5.46, "asymmetry": 0.48, "isotope": "17O", "quadrupole_coupling_size_MHz": 3.38, "highest_NQR_line_MHz": 0.974}, "O7": {"Vzz_1e21_V_per_m2": 5.7, "asymmetry": 0.55, "isotope": "17O", "quadrupole_coupling_size_MHz": 3.53, "highest_NQR_line_MHz": 1.01}, "O8": {"Vzz_1e21_V_per_m2": 8.99, "asymmetry": 0.17, "isotope": "17O", "quadrupole_coupling_size_MHz": 5.57, "highest_NQR_line_MHz": 1.66}, "O9": {"Vzz_1e21_V_per_m2": 8.8, "asymmetry": 0.22, "isotope": "17O", "quadrupole_coupling_size_MHz": 5.45, "highest_NQR_line_MHz": 1.62}, "O10": {"Vzz_1e21_V_per_m2": 4.67, "asymmetry": 0.5, "isotope": "17O", "quadrupole_coupling_size_MHz": 2.89, "highest_NQR_line_MHz": 0.831}, "O11": {"Vzz_1e21_V_per_m2": 8.56, "asymmetry": 0.06, "isotope": "17O", "quadrupole_coupling_size_MHz": 5.3, "highest_NQR_line_MHz": 1.59}, "O12": {"Vzz_1e21_V_per_m2": 5.18, "asymmetry": 0.41, "isotope": "17O", "quadrupole_coupling_size_MHz": 3.21, "highest_NQR_line_MHz": 0.933}}}, "structure": {"cell": {"a": 5.241, "b": 5.277, "c": 10.202, "alpha": 85.88, "beta": 81.14, "gamma": 60.61}, "sites": [["K", "1a", 0.0018, 0.0048, -0.0094], ["Mg", "1a", 0.1655, 0.6844, 0.4694], ["Mg", "1a", 0.8438, 0.3288, 0.4685], ["Fe", "1a", 0.4979, 0.0036, 0.4684], ["Al", "1a", 0.6015, 0.6791, 0.1967], ["Si", "1a", 0.2686, 0.3403, 0.1933], ["Si", "1a", 0.411, 0.3317, 0.7449], ["Si", "1a", 0.7463, 0.6674, 0.7451], ["O", "1a", 0.0609, 0.504, 0.8052], ["O", "1a", 0.1771, 0.0109, 0.5651], ["O", "1a", 0.2122, 0.3384, 0.359], ["O", "1a", 0.3724, 0.5741, 0.1407], ["O", "1a", 0.4631, 0.3343, 0.5847], ["O", "1a", 0.5124, 0.0227, 0.1362], ["O", "1a", 0.5411, 0.6791, 0.3723], ["O", "1a", 0.5589, 0.0003, 0.8031], ["O", "1a", 0.5649, 0.4965, 0.8032], ["O", "1a", 0.8053, 0.6655, 0.5858], ["O", "1a", 0.8205, 0.0044, 0.3841], ["O", "1a", 0.9623, 0.4309, 0.139]], "relaxed_in": "r²SCAN+U (U = 2.5 eV on Fe)", "starting_structure": "a calculated one from the Materials Project"}, "ground_state": {"method": "r²SCAN+U", "program": "dft", "energy_above_hull_meV_per_atom": 33, "magnetic_order": "antiferromagnetic"}, "notes_on_the_results": {"notes": ["By Löwdin's projections, Al's p orbital along the axis of Vzz holds 0.41 electrons, and the two across it 0.40 each on average. These counts move charge from anions to cations, so they compare only between sites with like neighbours, and to about 0.03 electron. In our tests an imbalance of under 0.2 electron followed the gradient poorly.", "The remaining notes are on the crystal's structure and ground state.", "The electrons with a U may settle in several states, and this is the lowest that a search found in this cell."]}, "run_times": {"this_property": ["r²SCAN+U single point with electric field gradients (40 atoms, 84 k-points, spin-polarised): 4.1 min on 16 vCPUs (Intel Xeon).", "r²SCAN+U single point (40 atoms, 84 k-points, spin-polarised): 2.3 min on 16 vCPUs (AMD EPYC).", "Together these used 1.7 vCPU-hours."]}}